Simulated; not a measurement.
{"formula": "AlN", "space_group": "F-43m", "property": "the optical frequencies, with the atoms that move in each", "method": {"name": "lattice dynamics at Γ, starting from the crystal as relaxed in HSE06+D3", "program": "our DFT code", "run_in": "HSE06+D3", "as_run": ["Our DFT code calculated the vibrations at Γ by perturbation theory in HSE06+D3, for the relaxed crystal."], "in_general": "The harmonic frequencies at the zone centre of the primitive cell are calculated in the ground state's own method and magnetic order, for a metal or an insulator. They leave out the longitudinal shift, anharmonicity and the rest of the zone, so they can't show that a crystal is stable. Against 15 or more crystals' measurements, r²SCAN's and HSE06's highest frequency was typically 2 or 3% off, more if soft. Our DFT code gives the force constants, or VASP the forces on displaced atoms, from which our own scripts take them. The scripts impose the crystal's symmetry and the acoustic sum rule, and find the modes."}, "notes": ["Our DFT code calculated the vibrations at Γ by perturbation theory in HSE06+D3, for the relaxed crystal."], "values": {"lowest_optical_vibration_at_Γ_in_cm⁻¹": 687, "highest_vibration_at_Γ_without_the_longitudinal_shift_in_cm⁻¹": 687}, "structure": {"cell": {"a": 4.332}, "sites": [["Al", "4a", 0, 0, 0], ["N", "4c", 0.25, 0.25, 0.25]], "relaxed_in": "HSE06+D3", "starting_structure": "a calculated one from the Materials Cloud three-dimensional crystals database, as copied in the data set Massive Atomic Diversity"}, "notes_on_the_results": {"notes": ["Optical vibrations at Γ in cm⁻¹: 687 (×3). Its kinetic energy is 66% N and 34% Al. In a polar crystal these are the transverse frequencies.", "Each element's frequency in cm⁻¹, if one of its atoms moved in every primitive cell, all in step, with the other atoms held, as a root mean square over sites and directions: Al 401 and N 557. That leaves out the forces between an atom and its own copies, the nearest 3.1 Å away, so an atom that moved alone could be far faster. The root mean square of all the frequencies at Γ, with the three acoustic ones as zero, is 486 cm⁻¹."]}, "run_times": {"this_calculation": ["Our DFT code, HSE06+D3 DFPT Γ-point phonons with their ground state (2 atoms, 432 k-points): 22 s on 16 vCPUs (AMD EPYC)."]}}